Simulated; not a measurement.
{"material": "amorphous SiO₂/largely crystalline HfO₂ with an oxide layer of La, at 3.6×10¹⁴ cations/cm²", "family": "thinner and thicker dipole layers between amorphous silica and largely crystalline hafnia", "design": {"dopant": "La", "codopant": null, "share": 50, "cations": 4}, "added_cations_1e14_per_cm2": {"La": 3.63}, "method": "Learned potentials made this structure. NEP89 quenched the two films, and PET-MAD relaxed them, and then, with every mass set to 25 u, melted the middle of the stack at 5000 K, held it at 3200 K for 4.5 ps, cooled it to 1400 K in 9 ps and then to 100 K, and relaxed it. r²SCAN at 500 eV (PAW, Γ point, dipole correction) then relaxed it for up to 12 steps, towards 0.12 eV/Å. Atoms tagged 0 stayed where the potentials put them, and those tagged 2 moved as one body. The undoped stacks' and crystalline oxides' values were calculated beforehand in the DFT code, with the same PAW files. A threshold shift is the vacuum step of a blank, which is the same stack with a layer of HfO₂, less this stack's. The blank's layer has as many cations as this one. What HSE06 adds to the blank is taken from a blank with eight. No cell was tested for whether bonds still join the silica to the hafnia.", "check_against_measurements": "At this dose the method failed its check. With La, Al and Y, mean shifts from the blank were 0.165 V off, where predicting no shift gives 0.166, though the three came out in the measured order. From the stack with no layer, which wasn't the check's zero, they were 0.05 V off. The measured values were interpolated or scaled from other doses, and the other elements and quantities are unchecked at this one. Measured with La alone, in other stacks: −55 mV for each 10¹⁴/cm² (Suarez-Segovia et al., IEEE Electron Device Letters), and −0.35 V from a cap of unknown dose (Sato et al., VLSI Symposium 2008).", "limits": "There is no silicon channel, gate metal or fixed charge, and the layer was put at the interface by hand. The potentials have no explicit long-range electrostatics. PET-MAD's energies favour large dipoles more than r²SCAN's do, so it probably exaggerates differences between layers. The slab's free faces can set its gap. The melt's height is fixed by an assumed volume for each oxide, which the added thickness mostly repeats.", "note": "This is one small glass. Its step scatters from glass to glass by 0.6 to 1.2 V, depending on the layer, so only the mean of many is a prediction. A state's shares are as the DFT code divides it among the atoms, and another division would give other shares.", "zero_of_the_shifts": "The blank only adds HfO₂ to HfO₂, which should shift nothing, yet its vacuum step lies 0.21 ± 0.05 V from that of the stack with no layer, for an unknown cause. So the zero of these shifts is unsure by about that much, and those from the blank were mostly more negative than the measured ones.", "threshold_shift_of_all_cells_V": {"mean": -0.358, "standard_error": 0.069, "cells": 128, "mean_from_the_stack_with_no_layer": -0.145}, "r2SCAN": {"vacuum_step_hafnia_less_silica_eV": -0.929, "slab_gap_eV": 4.377, "highest_filled_state_shares": {"Si": 0.0, "O": 0.94, "Hf": 0.03, "La": 0.03}, "lowest_empty_state_shares": {"Si": 0.01, "O": 0.39, "Hf": 0.52, "La": 0.08}, "threshold_shift_V": -1.286, "largest_force_left_eV_per_angstrom": 0.107, "dopants": {"La": {"effective_coordination_number": 5.18, "oxygen_bond_angstrom": 2.43, "share_of_its_oxygens_on_Si": 0.48, "share_of_its_oxygens_on_Hf": 0.67}}, "Si_O_Si_bridges": 43, "oxygens_on_one_Si": 10, "O_O_bonds": 0}, "structure_from_the_learned_potentials": {"cell_angstrom": [10.5, 10.5, 28.0], "elements": "Si O Si Si Si O O Si O O Si O O O O O Si O Si O O O O Si O Si Si O O O O Si O O O Si Si Si O O O Si Si Si Si O Si O O O O O O Si O O Si O O O O O O O O O Si O O Si O O Hf Hf O O O O Hf O Hf O O O O O O O Hf O O O O Hf Hf O O O Hf Hf O O Hf Hf O O O Hf O O O O O O O Hf Hf O Hf O O O O O O O O Hf O Hf O Hf Hf O O Hf O Hf O Hf O Hf Hf O O O O O La O La La La O", "tags": "0001010000011000011101010110001101000011101101101010110000110100111010112122212111221112112122221221222122112211222122111122111212112112212211111111111111", "positions_angstrom": [[4.517, 4.554, 6.189], [3.075, 4.313, 6.882], [4.161, 9.939, 6.206], [6.715, 7.648, 12.022], [8.043, 7.101, 6.272], [4.292, 1.047, 10.192], [4.951, 3.144, 5.532], [3.866, 0.668, 8.687], [1.1, 3.578, 8.549], [8.564, 9.489, 8.637], [5.426, 1.963, 6.549], [5.752, 1.784, 12.167], [7.259, 7.522, 13.521], [9.339, 2.092, 8.277], [1.422, 2.11, 6.442], [8.844, 5.83, 5.675], [1.598, 0.598, 7.022], [3.512, 10.171, 12.542], [4.511, 2.246, 11.274], [7.465, 0.178, 10.926], [9.036, 8.365, 6.334], [1.521, 5.747, 11.948], [6.899, 2.22, 7.115], [0.159, 9.772, 12.466], [2.257, 0.732, 8.501], [5.876, 5.015, 10.803], [8.418, 9.506, 10.302], [7.51, 6.721, 7.769], [4.508, 1.939, 7.903], [8.569, 0.456, 6.38], [4.417, 8.59, 14.543], [1.384, 6.827, 15.69], [5.689, 4.797, 7.296], [5.967, 6.12, 12.009], [2.621, 10.382, 5.986], [6.006, 6.187, 8.068], [9.541, 4.578, 6.39], [8.461, 1.982, 6.896], [7.349, 4.381, 10.66], [5.592, 6.014, 9.586], [9.858, 9.748, 11.039], [9.264, 9.726, 7.17], [1.962, 7.087, 12.651], [4.262, 8.817, 12.958], [1.624, 3.633, 6.996], [8.318, 2.383, 12.045], [7.256, 1.17, 12.227], [5.227, 0.574, 5.734], [7.772, 8.063, 10.843], [0.638, 4.596, 6.131], [1.119, 0.627, 12.53], [5.017, 7.252, 7.347], [0.658, 8.272, 15.942], [2.658, 0.92, 13.008], [9.304, 4.631, 8.024], [4.519, 5.859, 5.198], [5.155, 7.275, 5.721], [0.322, 10.137, 7.215], [5.609, 8.816, 12.056], [3.098, 2.26, 12.125], [6.736, 7.377, 5.337], [3.461, 7.556, 12.287], [4.384, 8.617, 5.299], [4.37, 9.854, 7.845], [2.099, 6.805, 14.262], [9.871, 3.621, 10.491], [8.608, 3.886, 11.545], [8.979, 3.137, 5.874], [2.908, 1.269, 14.542], [10.008, 3.449, 8.909], [9.232, 4.791, 12.684], [0.965, 8.36, 12.48], [3.67, 2.681, 21.282], [2.272, 6.135, 18.755], [8.914, 1.27, 20.797], [3.672, 1.309, 22.756], [1.923, 3.799, 20.98], [7.113, 5.206, 18.41], [0.172, 2.684, 21.277], [0.167, 2.245, 19.184], [5.263, 1.557, 18.47], [1.838, 3.842, 14.894], [5.419, 1.27, 20.796], [3.668, 6.568, 22.727], [3.698, 7.714, 19.072], [1.65, 9.898, 18.186], [7.107, 2.382, 19.063], [1.926, 9.056, 20.968], [5.459, 6.384, 18.702], [7.075, 7.722, 19.208], [7.171, 4.129, 22.801], [0.106, 7.735, 19.096], [3.667, 4.126, 22.802], [0.174, 7.939, 21.248], [5.419, 5.277, 22.366], [8.919, 3.796, 20.985], [9.945, 2.585, 14.923], [3.677, 9.365, 22.786], [8.924, 0.014, 22.374], [8.915, 0.812, 15.155], [5.419, 3.797, 20.99], [0.173, 4.129, 22.795], [7.174, 7.935, 21.252], [3.424, 2.795, 15.772], [0.17, 6.569, 22.72], [5.416, 6.524, 20.774], [3.602, 2.301, 19.271], [9.172, 6.005, 18.669], [5.428, 9.053, 20.971], [1.923, 6.528, 20.77], [3.583, 0.973, 17.166], [9.107, 3.811, 17.543], [7.168, 1.311, 22.758], [0.175, 9.366, 22.786], [0.173, 1.31, 22.747], [8.911, 1.543, 18.458], [3.675, 7.936, 21.25], [7.168, 6.569, 22.729], [7.163, 3.779, 16.894], [0.161, 5.743, 15.647], [7.501, 0.668, 13.721], [9.798, 9.817, 13.814], [8.915, 6.525, 20.771], [7.178, 9.366, 22.792], [5.658, 7.493, 16.964], [8.836, 7.351, 17.259], [5.708, 10.162, 17.903], [1.922, 5.277, 22.359], [7.241, 5.16, 15.528], [7.168, 2.683, 21.283], [2.533, 6.737, 16.803], [7.194, 8.874, 17.575], [8.92, 5.277, 22.361], [10.245, 0.736, 16.975], [8.628, 10.026, 18.551], [5.426, 0.015, 22.375], [1.927, 1.272, 20.795], [0.305, 3.771, 16.311], [8.923, 9.054, 20.969], [1.926, 0.015, 22.372], [4.778, 3.816, 10.874], [1.925, 1.382, 18.549], [10.331, 9.19, 17.61], [5.275, 2.967, 17.029], [7.782, 1.745, 16.6], [3.908, 5.113, 18.623], [0.513, 5.236, 18.325], [1.893, 2.946, 17.21], [0.895, 3.809, 12.846], [8.394, 9.429, 15.998], [3.674, 9.157, 16.889], [9.018, 7.423, 14.802], [5.322, 6.117, 14.694], [4.474, 4.137, 14.784]]}, "structure_after_r2SCAN": {"cell_angstrom": [10.5, 10.5, 28.0], "elements": "Si O Si Si Si O O Si O O Si O O O O O Si O Si O O O O Si O Si Si O O O O Si O O O Si Si Si O O O Si Si Si Si O Si O O O O O O Si O O Si O O O O O O O O O Si O O Si O O Hf Hf O O O O Hf O Hf O O O O O O O Hf O O O O Hf Hf O O O Hf Hf O O Hf Hf O O O Hf O O O O O O O Hf Hf O Hf O O O O O O O O Hf O Hf O Hf Hf O O Hf O Hf O Hf O Hf Hf O O O O O La O La La La O", "tags": "0001010000011000011101010110001101000011101101101010110000110100111010112122212111221112112122221221222122112211222122111122111212112112212211111111111111", "positions_angstrom": [[4.517, 4.554, 6.189], [3.075, 4.313, 6.882], [4.161, 9.939, 6.206], [6.833, 7.404, 11.944], [8.043, 7.101, 6.272], [4.364, 0.949, 10.172], [4.951, 3.144, 5.532], [3.866, 0.668, 8.687], [1.1, 3.578, 8.549], [8.564, 9.489, 8.637], [5.426, 1.963, 6.549], [5.87, 1.645, 12.133], [7.347, 7.378, 13.441], [9.339, 2.092, 8.277], [1.422, 2.11, 6.442], [8.844, 5.83, 5.675], [1.598, 0.598, 7.022], [3.573, 9.756, 12.256], [4.579, 2.084, 11.309], [7.573, -0.053, 10.978], [9.036, 8.365, 6.334], [1.45, 5.28, 11.83], [6.899, 2.22, 7.115], [0.276, 9.4, 12.326], [2.257, 0.732, 8.501], [5.908, 4.812, 10.742], [8.499, 9.304, 10.281], [7.51, 6.721, 7.769], [4.508, 1.939, 7.903], [8.569, 0.456, 6.38], [4.409, 8.077, 14.241], [1.423, 6.195, 15.383], [5.689, 4.797, 7.296], [6.12, 5.836, 11.994], [2.621, 10.382, 5.986], [6.006, 6.187, 8.068], [9.541, 4.578, 6.39], [8.461, 1.982, 6.896], [7.33, 4.068, 10.574], [5.641, 5.896, 9.586], [9.996, 9.452, 10.894], [9.264, 9.726, 7.17], [1.99, 6.636, 12.434], [4.267, 8.365, 12.663], [1.624, 3.633, 6.996], [8.434, 2.163, 12.06], [7.344, 0.959, 12.245], [5.227, 0.574, 5.734], [7.888, 7.829, 10.76], [0.638, 4.596, 6.131], [1.242, 0.26, 12.4], [5.017, 7.252, 7.347], [0.531, 7.528, 15.601], [2.783, 0.485, 12.88], [9.304, 4.631, 8.024], [4.519, 5.859, 5.198], [5.155, 7.275, 5.721], [0.322, 10.137, 7.215], [5.625, 8.439, 11.794], [3.193, 1.947, 12.183], [6.736, 7.377, 5.337], [3.462, 7.115, 11.955], [4.384, 8.617, 5.299], [4.37, 9.854, 7.845], [2.287, 6.277, 14.028], [9.867, 3.536, 10.494], [8.583, 3.68, 11.527], [8.979, 3.137, 5.874], [3.099, 0.614, 14.434], [10.008, 3.449, 8.909], [9.099, 4.612, 12.711], [1.041, 7.959, 12.366], [3.678, 1.839, 21.094], [2.234, 5.515, 18.524], [8.922, 0.428, 20.609], [3.681, 0.467, 22.569], [1.931, 2.957, 20.792], [7.013, 4.437, 18.167], [0.18, 1.843, 21.09], [0.156, 1.477, 18.975], [5.313, 0.782, 18.334], [1.969, 3.144, 14.818], [5.427, 0.429, 20.608], [3.676, 5.727, 22.54], [3.729, 6.99, 18.894], [1.681, 9.094, 17.9], [7.145, 1.567, 18.954], [1.934, 8.214, 20.78], [5.411, 5.657, 18.497], [7.086, 6.928, 18.997], [7.179, 3.288, 22.613], [0.17, 6.914, 18.866], [3.676, 3.285, 22.615], [0.182, 7.097, 21.061], [5.427, 4.435, 22.178], [8.927, 2.954, 20.798], [9.996, 2.001, 14.864], [3.685, 8.523, 22.599], [8.932, -0.827, 22.186], [9.001, 0.158, 15.055], [5.427, 2.955, 20.803], [0.181, 3.287, 22.607], [7.182, 7.094, 21.065], [3.522, 2.103, 15.721], [0.178, 5.727, 22.532], [5.424, 5.682, 20.586], [3.614, 1.503, 19.094], [9.138, 5.207, 18.441], [5.436, 8.212, 20.783], [1.931, 5.687, 20.582], [3.631, 0.238, 17.025], [9.08, 3.399, 17.277], [7.176, 0.469, 22.57], [0.183, 8.525, 22.599], [0.181, 0.468, 22.56], [8.905, 0.664, 18.344], [3.683, 7.095, 21.062], [7.176, 5.727, 22.541], [7.168, 3.125, 16.609], [0.334, 4.98, 15.234], [7.499, 0.392, 13.719], [9.876, 9.514, 13.62], [8.923, 5.684, 20.583], [7.186, 8.524, 22.604], [5.648, 6.771, 16.722], [8.838, 6.554, 17.055], [5.787, 9.43, 17.679], [1.93, 4.435, 22.171], [7.242, 4.587, 15.254], [7.176, 1.841, 21.096], [2.505, 6.154, 16.567], [7.228, 8.102, 17.354], [8.929, 4.435, 22.173], [10.272, -0.042, 16.837], [8.677, 9.176, 18.402], [5.434, -0.827, 22.187], [1.935, 0.431, 20.607], [0.41, 3.125, 16.264], [8.931, 8.212, 20.781], [1.934, -0.827, 22.185], [4.755, 3.67, 10.905], [1.934, 0.568, 18.369], [10.334, 8.386, 17.342], [5.352, 2.204, 16.911], [7.895, 1.133, 16.538], [3.835, 4.431, 18.321], [0.574, 4.502, 18.004], [1.935, 2.143, 17.076], [0.834, 3.363, 12.912], [8.461, 8.727, 15.854], [3.738, 8.496, 16.612], [8.866, 6.316, 14.625], [5.203, 5.567, 14.487], [4.566, 3.558, 14.829]]}, "run_times": ["melt and quench of 2 cells with the learned potential PET-MAD, 64 runs (154 atoms): 1,943 to 4,357 s each on 4 vCPUs (AMD EPYC, Intel Xeon).", "r²SCAN relaxation, 128 runs (154 atoms): 103 to 865 s each on 16 vCPUs (AMD EPYC, Intel Xeon).", "HSE06 single point, 4 runs (154 atoms): 361 to 417 s each on 16 vCPUs (AMD EPYC)."]}